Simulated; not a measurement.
{"material": "amorphous SiO₂/largely crystalline HfO₂ with an oxide layer of 50% Sn and 50% Sr", "family": "dipole layers between amorphous silica and largely crystalline hafnia", "design": {"dopant": "Sr", "codopant": "Sn", "share": 50}, "added_cations_1e14_per_cm2": {"Sn": 3.63, "Sr": 3.63}, "method": "Learned potentials made this structure. NEP89 quenched the two films, and PET-MAD relaxed them, and then, with every mass set to 25 u, melted the middle of the stack at 5000 K, held it at 3200 K for 4.5 ps, cooled it to 1400 K in 9 ps and then to 100 K, and relaxed it. r²SCAN at 500 eV (PAW, Γ point, dipole correction) then relaxed it for up to 12 steps, towards 0.12 eV/Å. Atoms tagged 0 stayed where the potentials put them, and those tagged 2 moved as one body. The undoped stacks' and crystalline oxides' values were calculated beforehand in the DFT code, with the same PAW files. A threshold shift is the vacuum step of a blank, which is the same stack with a layer of HfO₂, less this stack's.", "check_against_measurements": "This method missed its check: for six elements, differences between mean shifts were 0.32 V off, where 0.25 was allowed and predicting no change gives 0.44. That supports a large change's direction, and not its size. The other quantities are unchecked. No measured shift was compared for Sn. Measured with Sr alone, in other stacks: the most negative of five caps of unknown dose (Kirsch et al., Applied Physics Letters, 2008), whose shifts were 0.25 to 0.6 V in size (Sivasubramani et al., VLSI Symposium 2007).", "limits": "There is no silicon channel, gate metal or fixed charge, and the layer was put at the interface by hand. The potentials have no explicit long-range electrostatics. PET-MAD's energies favour large dipoles more than r²SCAN's do, so it probably exaggerates differences between layers. The slab's free faces can set its gap. The melt's height is fixed by an assumed volume for each oxide, which the added thickness mostly repeats.", "note": "This is one small glass. Its step scatters from glass to glass by 0.6 to 1.2 V, depending on the layer, so only the mean of many is a prediction. A state's shares are as the DFT code divides it among the atoms, and another division would give other shares.", "zero_of_the_shifts": "The blank only adds HfO₂ to HfO₂, which should shift nothing, yet its vacuum step lies 0.26 ± 0.05 V from that of the stack with no layer, for an unknown cause. So the zero of these shifts is unsure by about that much, and those from the blank were mostly more negative than the measured ones.", "threshold_shift_of_all_cells_V": {"mean": -0.624, "standard_error": 0.077, "cells": 123, "mean_from_the_stack_with_no_layer": -0.378}, "r2SCAN": {"vacuum_step_hafnia_less_silica_eV": -1.113, "slab_gap_eV": 2.966, "highest_filled_state_shares": {"Si": 0.04, "O": 0.94, "Hf": 0.0, "Sn": 0.0, "Sr": 0.01}, "lowest_empty_state_shares": {"Si": 0.05, "O": 0.61, "Hf": 0.03, "Sn": 0.28, "Sr": 0.04}, "threshold_shift_V": -0.666, "largest_force_left_eV_per_angstrom": 0.11, "dopants": {"Sn": {"effective_coordination_number": 4.83, "oxygen_bond_angstrom": 2.009, "share_of_its_oxygens_on_Si": 0.42, "share_of_its_oxygens_on_Hf": 0.47}, "Sr": {"effective_coordination_number": 5.29, "oxygen_bond_angstrom": 2.532, "share_of_its_oxygens_on_Si": 0.39, "share_of_its_oxygens_on_Hf": 0.57}}, "Si_O_Si_bridges": 43, "oxygens_on_one_Si": 10, "O_O_bonds": 0}, "structure_from_the_learned_potentials": {"cell_angstrom": [10.5, 10.5, 29.0], "elements": "Si O O Si O O O O O O O O O O Si O O O O Si O Si O Si O O O Si O O Si O Si Si O O O O O Si O O Si Si Si Si Si O O O O O O Si Si O O O Si Si Si Si O O O O O O Si Si O O O O O Hf O O Hf Hf O O O Hf Hf O Hf O Hf O O Hf O O O O O O O O O O Hf Hf O Hf O Hf Hf Hf O O Hf O O O O O O O O Hf O O O O O O Hf O O Hf O Hf Hf O Hf O Hf Hf Hf O O O Sn O Sr O Sn O O O O O O Sr Sr O Sn Sr O Sn O O", "tags": "01100000110010110111111101010010011001101110101111100110110000110000011012222112121222122211122222122121112111112111221112112121122211112221212211111111111111111111", "positions_angstrom": [[5.218, 5.362, 7.883], [1.161, 6.194, 11.682], [7.988, 3.797, 9.171], [4.324, 3.213, 5.994], [1.137, 1.319, 5.81], [6.629, 0.207, 6.012], [0.399, 10.289, 7.964], [4.559, 6.758, 7.324], [1.769, 5.292, 9.245], [0.384, 9.522, 11.885], [2.836, 3.386, 5.352], [2.194, 7.564, 6.54], [0.917, 7.934, 9.654], [7.838, 1.337, 8.129], [1.542, 3.66, 9.095], [9.755, 5.846, 9.896], [4.456, 1.588, 6.123], [9.225, 9.246, 9.864], [5.13, 7.062, 11.654], [9.04, 6.71, 13.3], [5.097, 5.493, 9.487], [4.265, 9.977, 9.283], [3.288, 0.612, 9.878], [5.87, 2.823, 11.716], [0.028, 6.51, 5.391], [9.092, 7.477, 11.864], [10.154, 7.907, 7.545], [0.797, 6.37, 10.102], [5.563, 3.87, 5.118], [4.366, 4.037, 7.416], [2.249, 5.563, 12.733], [4.326, 9.26, 6.171], [7.028, 4.199, 5.82], [9.341, 4.615, 8.922], [5.378, 9.18, 13.182], [3.38, 8.829, 8.536], [7.637, 2.713, 6.028], [5.143, 9.369, 10.493], [4.332, 2.265, 11.804], [1.472, 2.885, 6.088], [3.46, 5.14, 11.726], [8.295, 9.892, 12.345], [4.672, 8.61, 11.853], [0.607, 7.782, 6.222], [1.833, 9.774, 12.574], [0.201, 0.11, 6.342], [9.371, 9.052, 11.49], [5.924, 4.462, 11.668], [1.632, 4.244, 13.5], [6.633, 2.499, 13.104], [2.108, 0.893, 12.19], [1.792, 2.91, 7.68], [9.182, 0.542, 6.031], [4.89, 5.562, 11.099], [7.875, 2.156, 9.569], [9.522, 5.233, 7.441], [6.412, 2.159, 10.342], [2.17, 2.866, 10.387], [10.381, 8.952, 8.777], [7.81, 1.194, 6.528], [5.103, 0.162, 6.564], [3.623, 8.076, 7.11], [10.457, 3.486, 9.3], [8.974, 1.676, 10.575], [5.194, 0.178, 8.172], [0.514, 9.245, 5.507], [6.644, 5.122, 7.115], [0.252, 3.848, 5.615], [9.777, 5.136, 5.854], [3.049, 1.657, 11.065], [2.754, 6.522, 13.965], [8.309, 4.967, 5.132], [5.607, 7.424, 18.021], [5.422, 8.49, 22.058], [5.423, 5.771, 21.873], [1.925, 7.025, 23.455], [1.924, 5.772, 21.873], [8.774, 7.464, 18.188], [8.915, 6.038, 19.752], [5.42, 1.77, 23.446], [7.168, 9.922, 20.214], [3.67, 0.477, 23.811], [3.728, 9.883, 20.168], [7.171, 9.608, 22.343], [0.172, 4.362, 22.361], [1.919, 3.245, 22.064], [3.804, 8.712, 18.242], [7.168, 2.917, 23.881], [8.919, 1.77, 23.449], [8.922, 3.248, 22.068], [8.875, 2.19, 18.071], [3.673, 3.347, 18.381], [7.168, 1.98, 19.923], [7.171, 8.172, 23.877], [1.915, 0.521, 21.86], [8.926, 5.776, 21.879], [8.918, 0.523, 21.86], [1.924, 8.492, 22.057], [0.368, 7.106, 19.528], [0.169, 2.916, 23.882], [5.42, 0.519, 21.859], [5.442, 2.253, 18.123], [3.672, 4.36, 22.353], [0.182, 3.315, 18.442], [0.129, 4.647, 20.238], [5.428, 6.051, 19.695], [3.673, 8.173, 23.876], [1.933, 5.858, 19.82], [7.162, 3.412, 18.367], [1.719, 4.314, 15.566], [7.17, 4.66, 20.106], [3.685, 1.915, 19.95], [5.422, 7.024, 23.456], [3.519, 7.119, 19.482], [3.731, 4.631, 20.177], [7.258, 4.195, 16.016], [7.168, 0.475, 23.816], [3.675, 5.728, 23.828], [5.462, 9.949, 18.212], [0.106, 9.861, 20.186], [0.282, 3.308, 16.39], [3.673, 9.608, 22.339], [8.973, 4.735, 18.242], [1.145, 6.05, 16.183], [7.173, 5.728, 23.833], [1.966, 2.078, 18.161], [8.923, 8.494, 22.065], [0.172, 1.876, 19.921], [8.896, 0.864, 19.751], [5.422, 3.244, 22.062], [0.18, 5.729, 23.836], [1.918, 1.77, 23.448], [9.323, 2.188, 14.168], [5.407, 0.846, 19.72], [7.157, 8.691, 18.608], [7.608, 10.002, 15.55], [0.174, 9.61, 22.341], [0.167, 0.475, 23.816], [8.925, 7.027, 23.462], [1.974, 0.72, 19.719], [7.171, 4.362, 22.358], [5.428, 4.771, 18.169], [3.67, 2.918, 23.877], [0.177, 8.173, 23.875], [7.218, 9.244, 13.861], [3.501, 3.942, 16.33], [4.892, 5.965, 16.023], [8.87, 10.008, 18.222], [7.895, 3.469, 14.292], [7.136, 7.21, 20.052], [1.718, 9.533, 14.159], [8.849, 5.072, 13.392], [1.943, 9.675, 18.337], [10.329, 7.133, 14.163], [3.25, 7.967, 16.47], [9.663, 0.62, 15.959], [9.17, 6.152, 16.205], [0.172, 8.687, 16.435], [1.58, 7.798, 15.221], [10.45, 2.541, 12.072], [7.697, 7.285, 14.114], [0.049, 8.757, 18.416], [1.882, 4.603, 18.322], [3.053, 8.871, 11.956]]}, "structure_after_r2SCAN": {"cell_angstrom": [10.5, 10.5, 29.0], "elements": "Si O O Si O O O O O O O O O O Si O O O O Si O Si O Si O O O Si O O Si O Si Si O O O O O Si O O Si Si Si Si Si O O O O O O Si Si O O O Si Si Si Si O O O O O O Si Si O O O O O Hf O O Hf Hf O O O Hf Hf O Hf O Hf O O Hf O O O O O O O O O O Hf Hf O Hf O Hf Hf Hf O O Hf O O O O O O O O Hf O O O O O O Hf O O Hf O Hf Hf O Hf O Hf Hf Hf O O O Sn O Sr O Sn O O O O O O Sr Sr O Sn Sr O Sn O O", "tags": "01100000110010110111111101010010011001101110101111100110110000110000011012222112121222122211122222122121112111112111221112112121122211112221212211111111111111111111", "positions_angstrom": [[5.218, 5.362, 7.883], [1.133, 6.202, 11.569], [7.966, 3.801, 9.165], [4.324, 3.213, 5.994], [1.137, 1.319, 5.81], [6.629, 0.207, 6.012], [0.399, 10.289, 7.964], [4.559, 6.758, 7.324], [1.733, 5.329, 9.13], [0.355, 9.498, 11.787], [2.836, 3.386, 5.352], [2.194, 7.564, 6.54], [0.928, 7.96, 9.621], [7.838, 1.337, 8.129], [1.522, 3.698, 9.052], [9.732, 5.871, 9.843], [4.456, 1.588, 6.123], [9.198, 9.298, 9.822], [5.118, 7.075, 11.625], [9.014, 6.622, 13.018], [5.19, 5.495, 9.474], [4.263, 9.984, 9.273], [3.276, 0.63, 9.827], [5.81, 2.82, 11.68], [0.028, 6.51, 5.391], [8.96, 7.492, 11.652], [10.154, 7.907, 7.545], [0.773, 6.391, 10.005], [5.563, 3.87, 5.118], [4.366, 4.037, 7.416], [2.244, 5.55, 12.557], [4.326, 9.26, 6.171], [7.028, 4.199, 5.82], [9.314, 4.617, 8.91], [5.358, 9.136, 13.185], [3.38, 8.829, 8.536], [7.637, 2.713, 6.028], [5.164, 9.405, 10.485], [4.274, 2.278, 11.773], [1.472, 2.885, 6.088], [3.434, 5.152, 11.528], [8.326, 9.844, 12.489], [4.658, 8.624, 11.818], [0.607, 7.782, 6.222], [1.804, 9.818, 12.427], [0.201, 0.11, 6.342], [9.319, 9.076, 11.448], [5.888, 4.47, 11.714], [1.642, 4.234, 13.304], [6.552, 2.449, 13.057], [2.031, 0.932, 12.065], [1.792, 2.91, 7.68], [9.182, 0.542, 6.031], [4.91, 5.576, 11.059], [7.824, 2.162, 9.559], [9.522, 5.233, 7.441], [6.333, 2.204, 10.279], [2.175, 2.921, 10.326], [10.381, 8.952, 8.777], [7.81, 1.194, 6.528], [5.103, 0.162, 6.564], [3.623, 8.076, 7.11], [10.442, 3.498, 9.303], [8.884, 1.678, 10.602], [5.194, 0.178, 8.172], [0.514, 9.245, 5.507], [6.644, 5.122, 7.115], [0.252, 3.848, 5.615], [9.777, 5.136, 5.854], [3.015, 1.691, 10.989], [2.758, 6.507, 13.771], [8.309, 4.967, 5.132], [5.68, 7.558, 17.532], [5.519, 8.628, 21.605], [5.52, 5.909, 21.42], [2.022, 7.164, 23.002], [2.021, 5.91, 21.42], [8.906, 7.607, 17.803], [8.978, 6.196, 19.338], [5.517, 1.908, 22.994], [7.256, 10.05, 19.695], [3.767, 0.615, 23.358], [3.822, 10.001, 19.72], [7.268, 9.746, 21.891], [0.269, 4.501, 21.908], [2.016, 3.383, 21.612], [3.895, 8.827, 17.812], [7.265, 3.055, 23.428], [9.016, 1.908, 22.996], [9.018, 3.386, 21.615], [8.951, 2.31, 17.652], [3.79, 3.456, 17.972], [7.248, 2.124, 19.516], [7.268, 8.31, 23.424], [2.012, 0.66, 21.407], [9.023, 5.914, 21.426], [9.015, 0.661, 21.407], [2.021, 8.63, 21.604], [0.479, 7.22, 19.141], [0.266, 3.055, 23.429], [5.517, 0.657, 21.406], [5.545, 2.37, 17.689], [3.768, 4.498, 21.9], [0.255, 3.422, 18.054], [0.258, 4.759, 19.794], [5.53, 6.219, 19.256], [3.77, 8.312, 23.423], [2.035, 5.956, 19.366], [7.244, 3.547, 17.976], [1.815, 4.456, 15.36], [7.257, 4.811, 19.697], [3.784, 2.03, 19.521], [5.519, 7.162, 23.003], [3.613, 7.24, 19.057], [3.805, 4.748, 19.733], [7.303, 4.283, 15.722], [7.265, 0.614, 23.363], [3.772, 5.867, 23.375], [5.502, 10.104, 17.731], [0.218, 9.985, 19.767], [0.344, 3.391, 16.003], [3.77, 9.746, 21.887], [9.057, 4.85, 17.869], [1.106, 6.175, 15.939], [7.27, 5.867, 23.381], [2.06, 2.192, 17.738], [9.02, 8.633, 21.613], [0.26, 1.986, 19.499], [8.965, 0.994, 19.327], [5.519, 3.382, 21.609], [0.277, 5.868, 23.384], [2.015, 1.908, 22.995], [9.266, 2.143, 13.937], [5.506, 0.957, 19.271], [7.244, 8.874, 17.978], [7.573, 9.453, 15.709], [0.27, 9.748, 21.889], [0.264, 0.613, 23.364], [9.022, 7.165, 23.009], [2.071, 0.839, 19.278], [7.268, 4.5, 21.906], [5.529, 4.902, 17.765], [3.766, 3.056, 23.424], [0.274, 8.311, 23.422], [7.19, 9.018, 13.879], [3.654, 4.054, 15.94], [5.068, 6.041, 15.592], [9.034, 10.162, 17.809], [7.91, 3.478, 14.051], [7.209, 7.361, 19.534], [1.73, 9.623, 14.007], [8.873, 4.978, 13.0], [2.025, 9.79, 17.897], [10.283, 7.128, 13.86], [3.308, 8.02, 16.086], [9.773, 0.626, 15.645], [9.186, 6.231, 15.897], [0.2, 8.794, 16.073], [1.6, 7.854, 14.966], [10.457, 2.675, 11.943], [7.632, 7.059, 13.897], [0.15, 8.862, 18.043], [1.98, 4.704, 17.836], [3.044, 8.912, 11.849]]}, "run_times": ["melt and quench of 2 cells with the learned potential PET-MAD, 64 runs (164 atoms): 2,154 to 6,388 s each on 4 vCPUs (AMD EPYC, Intel Xeon).", "r²SCAN relaxation, 127 runs (164 atoms): 113 to 1,072 s each on 16 vCPUs (AMD EPYC, Intel Xeon).", "HSE06 single point, 3 runs (164 atoms): 432 to 1,224 s each on 16 vCPUs (AMD EPYC, Intel Xeon)."]}